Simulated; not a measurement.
{"subject": "A step of wet etching: the Si–O bond of Si(OSiH₃)(OH)₂–OH, attacked in water by F⁻ with NH₄⁺, with 3 further water molecules", "context": "The cluster is a free molecule that stands for one site of SiO₂, with no lattice to hold it. The etchant is met in ammonium fluoride. Clusters and etchants are crossed systematically, so this needn't be a workable etch, and one step's rate isn't a film's etch rate.", "cluster_smiles": "O[Si:1](O)(O[SiH3])[OH:2]", "etchant_smiles": "[F-:3].[NH4+]", "numbered_atoms": "1 is the centre, 2 leaves it, and 3 or an atom like it attacks. Protons on N, O, S and halogens are free to move, so the names are of the starting forms.", "total_charge": 0, "method": {"search": "A learned potential (OrbMol-v2), with a correction for the solvent that we fitted to DFT, searched at random for the complexes, intermediates and saddles, with protons passing directly or by way of the other molecules. It kept only paths on which the named etchant breaks the named bond, though a water may bind the centre too, and which leave the cluster's other bonds whole. So an attack by another of the molecules, on another bond or on a capping group may be faster. Most of that search ran on a quicker network that we taught to copy the potential, which then refined the lowest. All structures are closed shells, so no path by way of radicals, or of the solid's own electrons and holes, was searched.", "structures_and_vibrations": "B3LYP-D4 in PySCF, in a C-PCM continuum of water with SMD's radii (but at least 2 Å for metals), then converged the lowest candidates, followed each saddle downhill to both its ends by relaxations in short steps, and gave the vibrations, by differences of its forces. Its basis is def2-SVP on H to F, and def2-TZVP on heavier atoms without the main groups' f functions, with diffuse functions on N, chalcogens and halogens. Every structure, vibration and energy here is from DFT or beyond. ", "energies": "Final energies are single points by PySCF, in the def2-TZVPD basis with density fitting, in SMD's continuum of water at 25 °C, with SMD18's radii for Br and I and at least 2 Å for each metal. Elements past Kr have def2's scalar-relativistic core potentials, and there is no other relativity, no spin–orbit coupling and no counterpoise correction. The second continuum is C-PCM, with 1.2 times the van der Waals radii (1.32 Å for H, and at least 2.4 Å for metals) and no surface tensions. The values in a vacuum are on the same structures. There most ions with two or more negative charges don't bind their last electrons, which only the basis holds in. CCSD(T) is a composite estimate of its basis limit in a vacuum, with ωB97M-V's solvation energy added: Hartree–Fock in quadruple zeta, MP2's correlation extrapolated from triple and quadruple zeta (both by PySCF), and Psi4's DLPNO-CCSD(T) less its local MP2 in triple zeta, with its normal cut-offs, but for a tight one on pairs and looser ones on triples. The bases are jun-cc-pV(n+d)Z for H, B to F and Al to Cl, cc-pwCVnZ for the d block, and aug-cc-pwCVnZ less its highest diffuse shell for the heavier p block, with core potentials from Cu on. The d block's outer cores and the heavier p block's d shells are correlated, and other cores are frozen. On 14 small reactions of ours, the local approximation was 0.014 eV (0.6% of their mean size) from canonical CCSD(T) on average, and at most 0.04 eV (3%), and bound every complex a little too weakly.", "charges_and_bond_orders": "Charges, Wiberg's bond orders (both in intrinsic atomic orbitals) and frontier levels are ωB97M-V's in SMD. Atoms are numbered by their lines in that point's own structure, and angles are in degrees.", "free_energies": "A free energy adds to each method's energy the zero-point and thermal terms of a rigid rotor and harmonic oscillator, with Grimme's free-rotor entropy for soft modes, at 1 mol/L. Each state is the lowest arrangement that was found for it, with no symmetry number or entropy of conformers, so values are for one bond. Changes of conformer and of hydrogen bonds, the moves of protons away from an intermediate's centre or within the reactants' and products' complexes, and a metal's uptake of water are all taken to be fast.", "barriers_and_rates": "The barrier is the largest rise in free energy along the path, from the separate reactants, their complex, or any intermediate that is reached before that rise's top. B3LYP-D4, with estimated thermal terms, judges which minima off the path are so reached. But where such a minimum seemed deep enough to raise the barrier, and its way in lay within about 30 kJ/mol of that top, ωB97M-V at 25 °C settles it for all methods. Every method's barrier is along the path that is lowest by ωB97M-V, which needn't be its own lowest. Rates are Eyring's, with no tunnelling or recrossing. The continuum is that of pure water at 25 °C at every temperature, which is a rough stand-in for a hot or concentrated bath, and its own entropy is counted in the energy. Bringing molecules together costs a gas's entropy here, so a barrier from the separate reactants probably grows too fast with temperature, by roughly 15 kJ/mol in 100 K, and these rates give no reliable activation energy."}, "known_errors": "These calculations missed their check against measurements, in every method. On 31 measured rates of molecules in water, ωB97M-V's barriers are 13 kJ/mol (17%) off on average, which is over a hundredfold in rate. It orders 49 of 53 clearly different pairs of molecules' rates rightly, but its differences are about as far off as the measured ones are large. Against 19 etch rates of Si, Ge and their compounds, each taken as one site's barrier, it's 27 kJ/mol (30%) off, and orders only 16 of 21 clear pairs rightly, so it doesn't predict selectivities. Its 22 activation energies are 30 kJ/mol (51%) too low on average. No molecule tested an oxidation, fluoride's attack on Si, or any bond of Si or Ge but Si–O, and nothing tested HfO₂, ZrO₂, a low-k film or any III–V compound but AlN. For Si–O bonds, ωB97M-V's barriers are 13 kJ/mol (19%) too high on average for four methylsiloxanes with H₃O⁺ and OH⁻, but 30 (30%) too low against six etch rates of silica. In our own tests, three new searches in place of the one, with an earlier and less thorough way of following them up, moved 102 barriers by 4 kJ/mol (6%) on average, 13 of them by over 10, and by at most 26. Converging and vibrating the structures again in a triple-zeta basis on every atom moved 21 smaller cases' barriers by 1.2 kJ/mol (1.4%) on average, and by at most 4. The forces leave out the grid's response. Adding it, on a finer grid, moved 34 structures' free energies by 0.3 kJ/mol on average (0.4% of a typical barrier), and by at most 3.", "separate_reactants": {"about": "The zero of every level is the cluster alone at 1 mol/L, and the etchant together with its waters at 1 mol/L, each in the continuum. That leaves out the coming together of F⁻ and NH₄⁺ from a dilute bath, whose free energy is −6 kJ/mol by ωB97M-V at 1 mol/L, from three waters round each. The etchant's waters are arranged as in a further search, for forms with fewer hydrogen bonds, whose softer vibrations lower the free energy. ", "cluster": {"centre": "Si2", "centre's_charge": 1.97, "centre's_neighbours": [{"atoms": "Si2–O4", "group": "OH, which leaves", "length_ang": 1.633, "bond_order": 0.75, "charge": -0.91, "hydrogen_bonds_accepted": 0}, {"atoms": "Si2–O1", "group": "OH", "length_ang": 1.633, "bond_order": 0.75, "charge": -0.91, "hydrogen_bonds_accepted": 0, "angle_from_the_leaving_atom": 102}, {"atoms": "Si2–O3", "group": "OH", "length_ang": 1.638, "bond_order": 0.75, "charge": -0.92, "hydrogen_bonds_accepted": 0, "angle_from_the_leaving_atom": 113}, {"atoms": "Si2–O5", "group": "O(Si)", "length_ang": 1.618, "bond_order": 0.72, "charge": -1.03, "hydrogen_bonds_accepted": 0, "angle_from_the_leaving_atom": 112}], "highest_filled_eV": -11.136, "lowest_empty_eV": 0.59}, "etchant_with_its_waters": {"molecules": "F⁻ + NH₄⁺ + 3 H₂O", "highest_filled_eV": -11.274, "imaginary_modes_counted_as_real_per_cm": ["50i", "33i", "23i", "15i"]}}, "mechanism": "associative: the centre takes a new group, and the bond breaks afterwards", "lowest_path_found": [{"point": "the reactants' complex", "molecules": "Si₂H₆O₄ + F⁻ + NH₄⁺ + 3 H₂O", "free_energy_at_25_C_kJ_per_mol": {"ωB97M-V": 22.9, "PBE0-D3(BJ)": 14.3, "r²SCAN-D4": 13.4, "LC-ωPBE-D3(BJ)": 25.8, "ωB97M-V in C-PCM": 13.9}, "energy_without_thermal_terms_by_ωB97M-V_kJ_per_mol": -63.1, "centre": "Si2", "centre's_charge": 1.93, "centre's_neighbours": [{"atoms": "Si2–O6", "group": "OH, which leaves", "length_ang": 1.63, "bond_order": 0.77, "charge": -0.94, "hydrogen_bonds_accepted": 0}, {"atoms": "Si2–O1", "group": "OH", "length_ang": 1.637, "bond_order": 0.76, "charge": -0.94, "hydrogen_bonds_accepted": 0, "angle_from_the_leaving_atom": 108}, {"atoms": "Si2–O3", "group": "OH", "length_ang": 1.64, "bond_order": 0.74, "charge": -0.93, "hydrogen_bonds_accepted": 1, "angle_from_the_leaving_atom": 113}, {"atoms": "Si2–O4", "group": "O(Si)", "length_ang": 1.626, "bond_order": 0.72, "charge": -1.02, "hydrogen_bonds_accepted": 0, "angle_from_the_leaving_atom": 107}]}, {"point": "saddle 1", "what": "Between the two ends of its descents, Si2–F7 forms.", "unstable_mode_per_cm": "158i", "that_mode_mostly_changes": ["Si2–F7"], "free_energy_at_25_C_kJ_per_mol": {"ωB97M-V": 52.2, "PBE0-D3(BJ)": 52.1, "r²SCAN-D4": 50.1, "LC-ωPBE-D3(BJ)": 59.0, "ωB97M-V in C-PCM": 45.2}, "energy_without_thermal_terms_by_ωB97M-V_kJ_per_mol": -33.8, "centre": "Si2", "centre's_charge": 1.92, "centre's_neighbours": [{"atoms": "Si2–O6", "group": "OH, which leaves", "length_ang": 1.658, "bond_order": 0.7, "charge": -0.88, "hydrogen_bonds_accepted": 1}, {"atoms": "Si2–O1", "group": "OH", "length_ang": 1.646, "bond_order": 0.74, "charge": -0.92, "hydrogen_bonds_accepted": 0, "angle_from_the_leaving_atom": 116}, {"atoms": "Si2–O3", "group": "OH", "length_ang": 1.659, "bond_order": 0.7, "charge": -0.88, "hydrogen_bonds_accepted": 1, "angle_from_the_leaving_atom": 117}, {"atoms": "Si2–O4", "group": "O(Si)", "length_ang": 1.647, "bond_order": 0.67, "charge": -1.03, "hydrogen_bonds_accepted": 0, "angle_from_the_leaving_atom": 100}, {"atoms": "Si2–F7", "group": "F", "length_ang": 2.284, "bond_order": 0.19, "charge": -0.72, "hydrogen_bonds_accepted": 1, "angle_from_the_leaving_atom": 79}]}, {"point": "intermediate 1", "what": "an adduct", "molecules": "Si₂H₆O₄F⁻ + NH₄⁺ + 3 H₂O", "free_energy_at_25_C_kJ_per_mol": {"ωB97M-V": 31.5, "PBE0-D3(BJ)": 33.8, "r²SCAN-D4": 29.9, "LC-ωPBE-D3(BJ)": 38.5, "ωB97M-V in C-PCM": 21.9}, "energy_without_thermal_terms_by_ωB97M-V_kJ_per_mol": -59.8, "centre": "Si2", "centre's_charge": 1.9, "centre's_neighbours": [{"atoms": "Si2–O6", "group": "OH, which leaves", "length_ang": 1.704, "bond_order": 0.63, "charge": -0.86, "hydrogen_bonds_accepted": 2}, {"atoms": "Si2–O1", "group": "OH", "length_ang": 1.68, "bond_order": 0.7, "charge": -0.91, "hydrogen_bonds_accepted": 0, "angle_from_the_leaving_atom": 120}, {"atoms": "Si2–O3", "group": "OH", "length_ang": 1.691, "bond_order": 0.67, "charge": -0.88, "hydrogen_bonds_accepted": 1, "angle_from_the_leaving_atom": 118}, {"atoms": "Si2–O4", "group": "O(Si)", "length_ang": 1.717, "bond_order": 0.56, "charge": -1.05, "hydrogen_bonds_accepted": 0, "angle_from_the_leaving_atom": 90}, {"atoms": "Si2–F7", "group": "F", "length_ang": 1.758, "bond_order": 0.47, "charge": -0.67, "hydrogen_bonds_accepted": 0, "angle_from_the_leaving_atom": 88}]}, {"point": "saddle 2", "what": "Between the two ends of its descents, H17 moves from O10 to O6 and H25 moves from N8 to O10.", "unstable_mode_per_cm": "1034i", "that_mode_mostly_changes": ["O6–H17", "O10–H17", "N8–H25", "O10–H25"], "free_energy_at_25_C_kJ_per_mol": {"ωB97M-V": 63.2, "PBE0-D3(BJ)": 56.6, "r²SCAN-D4": 46.8, "LC-ωPBE-D3(BJ)": 65.1, "ωB97M-V in C-PCM": 54.1}, "energy_without_thermal_terms_by_ωB97M-V_kJ_per_mol": -7.7, "centre": "Si2", "centre's_charge": 1.91, "centre's_neighbours": [{"atoms": "Si2–O6", "group": "OH, which leaves", "length_ang": 1.785, "bond_order": 0.5, "charge": -0.8, "hydrogen_bonds_accepted": 1}, {"atoms": "Si2–O1", "group": "OH", "length_ang": 1.672, "bond_order": 0.72, "charge": -0.92, "hydrogen_bonds_accepted": 0, "angle_from_the_leaving_atom": 89}, {"atoms": "Si2–O3", "group": "OH", "length_ang": 1.687, "bond_order": 0.66, "charge": -0.88, "hydrogen_bonds_accepted": 1, "angle_from_the_leaving_atom": 91}, {"atoms": "Si2–O4", "group": "O(Si)", "length_ang": 1.666, "bond_order": 0.66, "charge": -1.03, "hydrogen_bonds_accepted": 0, "angle_from_the_leaving_atom": 89}, {"atoms": "Si2–F7", "group": "F", "length_ang": 1.745, "bond_order": 0.47, "charge": -0.65, "hydrogen_bonds_accepted": 0, "angle_from_the_leaving_atom": 180}], "other_changing_bonds": [{"atoms": "O6–H17", "length_ang": 1.211, "bond_order": 0.41}, {"atoms": "N8–H25", "length_ang": 1.37, "bond_order": 0.37}, {"atoms": "O10–H17", "length_ang": 1.205, "bond_order": 0.43}, {"atoms": "O10–H25", "length_ang": 1.15, "bond_order": 0.49}]}, {"point": "intermediate 2", "what": "an adduct", "molecules": "Si₂H₇O₄F + NH₃ + 3 H₂O", "free_energy_at_25_C_kJ_per_mol": {"ωB97M-V": 58.8, "PBE0-D3(BJ)": 58.3, "r²SCAN-D4": 52.6, "LC-ωPBE-D3(BJ)": 67.0, "ωB97M-V in C-PCM": 49.9}, "energy_without_thermal_terms_by_ωB97M-V_kJ_per_mol": -22.8, "centre": "Si2", "centre's_charge": 1.92, "centre's_neighbours": [{"atoms": "Si2–O6", "group": "OH₂, which leaves", "length_ang": 1.889, "bond_order": 0.41, "charge": -0.75, "hydrogen_bonds_accepted": 0}, {"atoms": "Si2–O1", "group": "OH", "length_ang": 1.652, "bond_order": 0.75, "charge": -0.93, "hydrogen_bonds_accepted": 0, "angle_from_the_leaving_atom": 92}, {"atoms": "Si2–O3", "group": "OH", "length_ang": 1.683, "bond_order": 0.68, "charge": -0.89, "hydrogen_bonds_accepted": 1, "angle_from_the_leaving_atom": 86}, {"atoms": "Si2–O4", "group": "O(Si)", "length_ang": 1.658, "bond_order": 0.67, "charge": -1.03, "hydrogen_bonds_accepted": 0, "angle_from_the_leaving_atom": 88}, {"atoms": "Si2–F7", "group": "F", "length_ang": 1.704, "bond_order": 0.5, "charge": -0.65, "hydrogen_bonds_accepted": 0, "angle_from_the_leaving_atom": 176}]}, {"point": "saddle 3", "what": "Between the two ends of its descents, Si2–O6 breaks and H12 moves from O1 to N8.", "unstable_mode_per_cm": "110i", "that_mode_mostly_changes": ["Si2–O6"], "free_energy_at_25_C_kJ_per_mol": {"ωB97M-V": 64.6, "PBE0-D3(BJ)": 66.2, "r²SCAN-D4": 59.9, "LC-ωPBE-D3(BJ)": 75.3, "ωB97M-V in C-PCM": 52.5}, "energy_without_thermal_terms_by_ωB97M-V_kJ_per_mol": -13.4, "centre": "Si2", "centre's_charge": 1.93, "centre's_neighbours": [{"atoms": "Si2–O6", "group": "OH₂, which leaves", "length_ang": 2.194, "bond_order": 0.25, "charge": -0.74, "hydrogen_bonds_accepted": 0}, {"atoms": "Si2–O1", "group": "OH", "length_ang": 1.642, "bond_order": 0.74, "charge": -0.9, "hydrogen_bonds_accepted": 2, "angle_from_the_leaving_atom": 84}, {"atoms": "Si2–O3", "group": "OH", "length_ang": 1.646, "bond_order": 0.75, "charge": -0.91, "hydrogen_bonds_accepted": 0, "angle_from_the_leaving_atom": 83}, {"atoms": "Si2–O4", "group": "O(Si)", "length_ang": 1.636, "bond_order": 0.7, "charge": -1.02, "hydrogen_bonds_accepted": 0, "angle_from_the_leaving_atom": 82}, {"atoms": "Si2–F7", "group": "F", "length_ang": 1.663, "bond_order": 0.55, "charge": -0.62, "hydrogen_bonds_accepted": 0, "angle_from_the_leaving_atom": 177}], "other_changing_bonds": [{"atoms": "O1–H12", "length_ang": 1.049, "bond_order": 0.61}, {"atoms": "N8–H12", "length_ang": 1.566, "bond_order": 0.23}]}, {"point": "the products' complex", "molecules": "Si₂H₄O₃F⁻ + NH₄⁺ + 4 H₂O", "free_energy_at_25_C_kJ_per_mol": {"ωB97M-V": 30.7, "PBE0-D3(BJ)": 21.5, "r²SCAN-D4": 18.7, "LC-ωPBE-D3(BJ)": 35.5, "ωB97M-V in C-PCM": 23.5}, "energy_without_thermal_terms_by_ωB97M-V_kJ_per_mol": -49.5, "centre": "Si2", "centre's_charge": 1.94, "centre's_neighbours": [{"atoms": "Si2–O6", "group": "OH₂, which leaves", "length_ang": 3.66, "bond_order": 0, "charge": -0.8, "hydrogen_bonds_accepted": 1}, {"atoms": "Si2–O1", "group": "O", "length_ang": 1.585, "bond_order": 0.92, "charge": -1.04, "hydrogen_bonds_accepted": 3}, {"atoms": "Si2–O3", "group": "OH", "length_ang": 1.633, "bond_order": 0.77, "charge": -0.95, "hydrogen_bonds_accepted": 0}, {"atoms": "Si2–O4", "group": "O(Si)", "length_ang": 1.635, "bond_order": 0.69, "charge": -1.02, "hydrogen_bonds_accepted": 0}, {"atoms": "Si2–F7", "group": "F", "length_ang": 1.626, "bond_order": 0.59, "charge": -0.6, "hydrogen_bonds_accepted": 0}], "imaginary_modes_counted_as_real_per_cm": ["24i"]}], "barrier": {"at_25_C_kJ_per_mol": {"ωB97M-V": 64.6, "PBE0-D3(BJ)": 66.2, "r²SCAN-D4": 59.9, "LC-ωPBE-D3(BJ)": 75.3, "ωB97M-V in C-PCM": 54.1}, "range_over_the_methods_kJ_per_mol": 21.2, "that_range_as_percent_of_ωB97M-V's_barrier": 33, "by_ωB97M-V_it_runs": "from the separate reactants to saddle 3", "its_parts_by_ωB97M-V_kJ_per_mol": {"energy_in_a_vacuum": -142.9, "the_continuum": 129.6, "zero_point_energy": 12.5, "thermal_enthalpy": -6.2, "minus_T_times_entropy": 71.7}, "the_same_rise_by_the_structures'_B3LYP-D4_kJ_per_mol": 72.8}, "rates": [{"celsius": 25, "barrier_by_ωB97M-V_kJ_per_mol": 64.6, "log10_of_the_rate_per_second_with_1_mol_per_L_of_etchant_with_its_parts_together": {"ωB97M-V": 1.5, "PBE0-D3(BJ)": 1.2, "r²SCAN-D4": 2.3, "LC-ωPBE-D3(BJ)": -0.4, "ωB97M-V in C-PCM": 3.3}}, {"celsius": 80, "barrier_by_ωB97M-V_kJ_per_mol": 77.2, "log10_of_the_rate_per_second_with_1_mol_per_L_of_etchant_with_its_parts_together": {"ωB97M-V": 1.5, "PBE0-D3(BJ)": 1.2, "r²SCAN-D4": 2.1, "LC-ωPBE-D3(BJ)": -0.1, "ωB97M-V in C-PCM": 2.9}}], "net_reaction": {"about": "That bond's reaction with the neutral reagent, between separate molecules in the continuum with no explicit water, each at 1 mol/L but for water, which is pure. Against eight measured equilibria, ωB97M-V's net reactions are 28 kJ/mol (109%) too favourable for the four in which HF replaces a borate's OH, and 6 (47%) off on average for the rest. Against the NBS tables (Wagman et al., J. Phys. Chem. Ref. Data 11, Suppl. 2, 1982), ωB97M-V in SMD hydrates a lone HF 14 kJ/mol (43%) too weakly, and a water 4 kJ/mol (16%) too strongly, which by itself makes the side with HF too high.", "smiles": "F + O[Si](O)(O)O[SiH3] >> O + O[Si](O)(F)O[SiH3]", "free_energy_at_25_C_kJ_per_mol": {"ωB97M-V": -33.0, "PBE0-D3(BJ)": -31.6, "r²SCAN-D4": -34.9, "LC-ωPBE-D3(BJ)": -31.8, "CCSD(T)": -34.0, "ωB97M-V in C-PCM": -30.7}, "energy_without_thermal_terms_by_ωB97M-V_kJ_per_mol": -41.0}, "starts_in_the_search": 9399, "series": ["Si–OH, with OH or OSiH₃ on the centre, in which what changes is the number of OSiH₃ groups on the centre", "Si(OSiH₃)(OH)₂–OH with each etchant"], "structures_ang": {"the separate cluster": ["O -1.291 1.929 0.038", "Si -0.788 0.436 0.470", "O 0.247 0.451 1.739", "O -2.203 -0.311 0.795", "O 0.019 -0.307 -0.720", "Si 1.414 -0.958 -1.309", "H -0.630 2.605 -0.171", "H -0.037 0.858 2.571", "H -2.192 -1.245 1.052", "H 2.207 0.100 -1.977", "H 2.203 -1.549 -0.201", "H 1.050 -2.008 -2.287"], "the reactants' complex": ["O -1.270 -0.638 -0.501", "Si -1.220 0.820 0.240", "O 0.304 1.163 0.741", "O -1.660 2.017 -0.769", "Si -1.575 2.681 -2.270", "O -2.301 0.814 1.460", "F 1.081 -0.519 2.468", "N 1.424 -2.532 0.815", "O -1.326 -0.742 3.448", "O 2.157 1.159 -1.309", "O 1.068 -1.288 -1.737", "H -0.480 -0.909 -1.031", "H 0.680 0.534 1.440", "H -2.013 1.696 -3.288", "H -0.180 3.097 -2.560", "H -2.466 3.863 -2.299", "H 1.303 -1.735 1.511", "H 2.328 -2.992 0.960", "H 0.678 -3.223 0.948", "H 1.372 -2.160 -0.156", "H -2.060 0.230 2.229", "H -1.604 -1.668 3.383", "H -0.377 -0.729 3.141", "H 1.539 1.278 -0.550", "H 1.916 1.856 -1.939", "H 1.541 -0.417 -1.745", "H 1.139 -1.655 -2.631"], "saddle 1": ["O -2.044 1.836 -2.076", "Si -1.223 0.827 -1.069", "O -0.676 1.477 0.356", "O -2.452 -0.121 -0.519", "Si -3.029 -1.025 0.716", "O -0.274 -0.324 -1.792", "F 0.502 2.120 -1.820", "N 2.198 -0.783 0.936", "O 2.760 1.384 -0.793", "O 0.583 -2.625 -0.551", "O 0.101 0.143 2.636", "H -1.440 2.466 -2.500", "H 0.046 2.108 0.197", "H -4.301 -1.649 0.278", "H -3.284 -0.183 1.911", "H -2.064 -2.094 1.080", "H 0.514 0.070 -2.201", "H 2.434 -0.001 0.278", "H 1.555 -0.430 1.676", "H 1.704 -1.540 0.416", "H 3.054 -1.150 1.360", "H 1.914 1.690 -1.230", "H 3.358 1.159 -1.521", "H -0.125 -2.951 0.026", "H 0.184 -1.860 -1.029", "H -0.257 0.674 1.887", "H 0.264 0.782 3.346"], "intermediate 1": ["O 1.418 1.759 -1.991", "Si -0.046 1.109 -1.485", "O -1.300 2.092 -0.917", "O 0.530 0.882 0.116", "Si 1.867 1.230 0.967", "O -0.338 -0.565 -1.610", "F -0.678 1.294 -3.116", "N -1.659 -1.312 0.811", "O -2.466 1.351 1.437", "O 0.729 -2.347 1.978", "O 1.608 -2.248 -0.620", "H 1.428 2.012 -2.926", "H -1.910 2.385 -1.609", "H 3.065 0.498 0.471", "H 2.187 2.684 0.954", "H 1.642 0.827 2.380", "H -1.979 -0.391 1.184", "H -1.281 -1.158 -0.145", "H -2.443 -1.970 0.782", "H -0.888 -1.703 1.394", "H -0.711 -0.833 -2.463", "H -1.982 1.763 2.168", "H -2.034 1.698 0.616", "H 1.134 -2.368 1.074", "H 0.707 -3.271 2.267", "H 2.456 -1.788 -0.713", "H 0.941 -1.630 -1.003"], "saddle 2": ["O -2.030 0.088 -2.183", "Si -0.565 -0.033 -1.386", "O -0.221 -1.370 -0.415", "O 0.591 1.163 -1.475", "Si 1.983 1.357 -2.327", "O -1.284 0.819 0.007", "F 0.134 -0.856 -2.757", "N 2.049 -0.201 1.479", "O -3.273 -0.424 1.406", "O 0.199 1.476 1.796", "O -1.097 -1.962 2.090", "H -2.028 -0.331 -3.055", "H 0.180 -2.110 -0.895", "H 1.725 1.510 -3.780", "H 2.914 0.221 -2.114", "H 2.626 2.597 -1.827", "H -0.550 1.179 0.900", "H -2.077 0.394 0.420", "H 1.652 -0.895 0.837", "H 2.895 0.179 1.049", "H 2.327 -0.685 2.336", "H -2.601 -1.062 1.752", "H -3.896 -0.963 0.896", "H 0.530 2.373 1.631", "H 1.085 0.751 1.685", "H -0.560 -1.465 2.725", "H -0.709 -1.750 1.205"], "intermediate 2": ["O 0.911 0.829 -1.648", "Si -0.681 0.558 -1.300", "O -1.376 -0.959 -1.521", "O -1.560 1.779 -0.604", "Si -2.703 2.074 0.529", "O -0.277 -0.038 0.446", "F -1.137 1.042 -2.869", "N 0.850 1.738 1.930", "O 2.952 -0.082 -0.007", "O 0.094 -3.297 -1.421", "O 1.339 -2.208 0.700", "H 1.600 0.546 -1.004", "H -1.801 -1.040 -2.389", "H -2.083 2.489 1.811", "H -3.569 3.176 0.044", "H -3.537 0.869 0.766", "H 0.253 -0.870 0.555", "H 0.191 0.697 1.076", "H 1.734 1.401 2.320", "H 0.265 2.035 2.714", "H 1.066 2.576 1.384", "H 2.524 -0.919 0.282", "H 3.692 -0.358 -0.569", "H -0.506 -4.038 -1.247", "H -0.486 -2.500 -1.472", "H 0.950 -2.769 -0.022", "H 1.296 -2.732 1.514"], "saddle 3": ["O 0.861 0.254 0.499", "Si -0.577 0.822 1.049", "O -0.871 0.935 2.665", "O -1.856 0.702 0.036", "Si -2.458 1.384 -1.333", "O -1.029 -1.298 1.388", "F -0.276 2.446 0.859", "N 2.796 1.917 -0.071", "O 1.644 -2.054 1.762", "O 0.667 -1.139 -1.887", "O -1.618 -2.374 -1.025", "H 1.616 0.950 0.283", "H -1.154 0.116 3.095", "H -3.038 2.717 -1.038", "H -1.385 1.534 -2.348", "H -3.517 0.492 -1.857", "H -1.312 -1.728 0.536", "H 3.662 1.422 -0.299", "H 2.568 2.503 -0.878", "H 3.011 2.550 0.703", "H -0.214 -1.782 1.649", "H 1.934 -2.726 1.127", "H 1.582 -1.219 1.242", "H 0.499 -0.478 -2.575", "H 0.778 -0.618 -1.057", "H -1.503 -3.335 -1.070", "H -0.810 -1.994 -1.454"], "the products' complex": ["O 0.734 0.637 0.220", "Si -0.486 1.128 1.105", "O -0.949 0.098 2.284", "O -1.790 1.582 0.227", "Si -2.906 1.211 -0.916", "O -0.308 -2.462 1.793", "F -0.104 2.494 1.900", "N 2.921 2.024 -0.245", "O 2.178 -1.483 1.019", "O 0.170 -0.866 -1.905", "O -1.511 -2.649 -0.696", "H 2.004 1.476 -0.054", "H -0.741 -0.869 2.150", "H -4.004 2.203 -0.829", "H -2.294 1.269 -2.266", "H -3.448 -0.152 -0.687", "H -0.765 -2.597 0.928", "H 3.516 1.499 -0.896", "H 2.710 2.940 -0.654", "H 3.436 2.165 0.632", "H 0.628 -2.280 1.543", "H 2.523 -1.893 0.212", "H 1.677 -0.680 0.707", "H -0.228 -0.305 -2.586", "H 0.388 -0.252 -1.147", "H -0.958 -1.988 -1.188", "H -2.394 -2.251 -0.652"]}, "run_times": ["search by a learned potential (OrbMol-v2) plus a model of solvation (27 atoms): 732 s on 32 vCPUs (AMD EPYC).", "convergence of saddles, with the descents to their ends, by B3LYP-D4 in C-PCM water, in PySCF, 6 runs (27 atoms): 401 to 971 s each on 8 vCPUs (AMD EPYC, Intel Xeon).", "relaxation of the lowest candidates by B3LYP-D4 in C-PCM water, in PySCF, 4 runs (27 atoms): 499 to 1,023 s each on 8 vCPUs (AMD EPYC, Intel Xeon).", "vibrations by B3LYP-D4 in C-PCM water, in PySCF, 7 runs (27 atoms): 834 to 930 s each on 16 vCPUs (AMD EPYC, Intel Xeon).", "def2-TZVPD single points in PySCF, in four functionals in SMD water, and in ωB97M-V also in C-PCM and a vacuum, 14 runs (2 to 27 atoms): 11 to 1,332 s each on 4 vCPUs (AMD EPYC, Intel Xeon).", "search by a learned potential (OrbMol-v2) plus a model of solvation, 3 runs (11 to 15 atoms): 74 to 397 s each on 16 vCPUs (AMD EPYC).", "relaxation of the lowest candidates by B3LYP-D4 in C-PCM water, in PySCF, 5 runs (2 to 15 atoms): 12 to 236 s each on 4 vCPUs (AMD EPYC).", "vibrations by B3LYP-D4 in C-PCM water, in PySCF, 5 runs (2 to 15 atoms): 7 to 250 s each on 4 vCPUs (AMD EPYC).", "search by a learned potential (OrbMol-v2) plus a model of solvation, 2 runs (2 to 3 atoms): 10 to 11 s each on 4 vCPUs (AMD EPYC)."]}